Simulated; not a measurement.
{"formula": "BaSr3O4", "space_group": "Cmmm", "property": "point defect", "of": {"defect": "O vacancy", "site": ["O", "4h", 0.261, 0, 0.5]}, "method": {"name": "HSE06 supercell at one k-point, with the atoms held where r²SCAN left them after a search in PBEsol, and corrected for its size", "program": "VASP 6.6.1, with our DFT code for the band gap and the permittivities, and pydefect 0.10.1 for the correction", "known_error": "Seven anion vacancies' levels were 0.5 eV from measured ones on average."}, "notes": ["The remaining notes are on the crystal's structure and ground state.", "The gap in r²SCAN is typically 20 to 30% too narrow, by our tests."], "caution": "Some of these results are doubtful; see the notes after them.", "values": {"host_band_gap_eV": 4.17, "stable_charges": [2, 1, 0], "further_charges_may_be_stable": true, "transition_levels": [{"charges": "+2/+1", "above_valence_band_eV": 2.37, "below_conduction_band_eV": 1.79}, {"charges": "+1/0", "above_valence_band_eV": 3.87, "below_conduction_band_eV": 0.3}]}, "structure": {"cell": {"a": 7.45, "b": 10.521, "c": 3.715}, "sites": [["Ba", "2a", 0, 0, 0], ["Sr", "2b", 0.5, 0, 0], ["Sr", "4f", 0.25, 0.25, 0.5], ["O", "4h", 0.261, 0, 0.5], ["O", "4i", 0, 0.255, 0]], "relaxed_in": "r²SCAN", "starting_structure": "a calculated one from the Alexandria database"}, "ground_state": {"method": "r²SCAN", "program": "our DFT code", "energy_above_hull_meV_per_atom": 26, "magnetic_order": "none"}, "notes_on_the_results": {"notes": ["Charges from +2 to 0 were calculated, in a supercell of 48 atoms whose images lie 9.8 Å apart. There, at one mean-value k-point, away from Γ, VASP relaxed six defect structures with PBEsol, and then, with r²SCAN, the best at each charge that the defect held. A relaxation stops, often at its first step in the second functional, once it is predicted to gain under 4 meV more in the first or 8 meV in the second, and that gain is counted. One that runs out of steps may have up to 50 meV left. The size correction (after Kumagai and Oba) uses a static permittivity of 23 to 25 by axis. Of two sites it is on the one that is lowest at a charge of +2, by 0.26 eV in PBEsol. Its other charges were started only there, and on another site its levels may differ.", "VASP then ran HSE06 on three of the defect's structures and on the perfect cell, with the atoms held. Those are the states that were stable in r²SCAN or might become so, and the hybrid hasn't tested any other charge. The valence-band top is the perfect cell's highest level, moved by r²SCAN's step from its k-point to the true top, and the gap of 4.2 eV is HSE06's by our DFT code.", "As the Fermi level rises through the gap, the defect's charge goes from +2 to +1, then 0. (+2/+1) lies 2.37 eV above the valence-band top and 1.79 eV below the conduction-band bottom. (+1/0) lies 3.87 eV above the valence-band top and 0.30 eV below the conduction-band bottom. No negative state was found to be stable in the gap.", "Counting from the valence-band top, the study from r²SCAN's energies, in the same gap, has (+2/+1) at 2.43 eV; (+1/0) at 4.00 eV.", "At a charge of +2, its 4 nearest Sr (at first 2.57 to 2.63 Å away) move about 0.2 Å outwards, and its 2 nearest Ba (at first 2.69 Å away) move about 0.1 Å outwards. At a charge of +1, with one unpaired electron and 72% of the atoms' spin on two Ba and four Sr, its 4 nearest Sr (at first 2.57 to 2.63 Å away) move about 0.15 Å outwards, and its 2 nearest Ba (at first 2.69 Å away) move about 0.05 Å outwards. At a charge of 0, its 4 nearest Sr (at first 2.57 to 2.63 Å away) move about 0.1 Å outwards, and its 2 nearest Ba (at first 2.69 Å away) move about 0.05 Å outwards.", "No run was made at a negative charge, since the search stops where PBEsol shows no level of the defect's own for more electrons, so such a state isn't ruled out.", "HSE06 often makes so wide a gap too narrow, by a few tenths of an eV or, in the widest, by over 2 eV, so levels may lie further from one edge or both than is given, and one just inside the true gap may be missed.", "The remaining notes are on the crystal's structure and ground state.", "Learned potentials relaxed some other structures of this formula and put them higher, and DFT didn't calculate them, so one may still be lower."]}, "run_times": {"this_property": ["Our DFT code, r²SCAN single point (8 atoms, 54 k-points): 6 s on 4 vCPUs (AMD EPYC).", "Our DFT code, HSE06 single point with band energies (8 atoms, 45 k-points, bands at 3 k-points): 23 s on 16 vCPUs (AMD EPYC).", "Our DFT code, r²SCAN single point with band energies (8 atoms, 128 k-points, bands at 4 k-points): 5 s on 4 vCPUs (AMD EPYC).", "Our DFT code, r²SCAN DFPT Γ-point phonons, permittivity and Born charges with their ground state (8 atoms, 54 k-points, further k-points of its own for the field's response): 15 s on 16 vCPUs (AMD EPYC).", "pydefect, finite-size charge corrections, 8 runs: 2 to 3 s each on 4 vCPUs (AMD EPYC), summing to 21 s.", "Its runs, timed or not, include those on the perfect crystal, and the semilocal search for the defect's structures."]}}